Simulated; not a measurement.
{"formula": "Mg3Si6P8", "space_group": "P4_332", "property": "point defect", "of": {"defect": "S on P's site", "site": ["P", "24e", 0.1117, 0.1374, 0.3757]}, "method": {"name": "r²SCAN supercell at one k-point, searched from several starting structures in PBEsol, corrected for its size, and set against HSE06's band edges", "program": "VASP 6.6.1, with our DFT code for the band edges and the permittivity, and pydefect 0.10.1 for the correction"}, "notes": ["The remaining notes are on the crystal's structure and ground state.", "The gap in r²SCAN is typically 20 to 30% too narrow, by our tests."], "caution": "Some of these results are doubtful; see the notes after them.", "values": {"host_band_gap_eV": 2.69, "stable_charges": [1, -1], "transition_levels": [{"charges": "+1/-1", "above_valence_band_eV": 2.04, "below_conduction_band_eV": 0.65}], "formation_energy_with_fermi_level_at_valence_band_top_eV": {"+1": -0.31, "0": 1.97, "-1": 3.76}, "formation_energy_with_fermi_level_in_mid_gap_eV": 1.03, "growth_for_these_energies": {"favours_the_defect": "most", "chemical_potentials_from_elements_at_0_K_eV": {"S": -1.97, "P": -0.36}, "in_equilibrium_with": ["the phases into which the crystal would decompose, in its place", "solid SiP from the Materials Project", "solid MgSiP₂ from the Materials Project", "solid MgS from the Materials Project"]}, "capture_of_a_carrier": {"charge_before": -1, "captures": "hole", "zero_phonon_line_eV": 1.79, "relaxation_energy_eV": 0.66, "mean_phonon_energy_meV": 26, "huang_rhys_factor": 25.7, "classical_barrier_to_nonradiative_capture_eV": 0.48, "emission_peak_if_radiative_eV": 1.13, "emission_width_at_300_K_eV": 0.45}}, "structure": {"cell": {"a": 11.287}, "sites": [["Mg", "4a", 0.125, 0.125, 0.125], ["Mg", "8c", 0.4888, 0.4888, 0.4888], ["Si", "24e", 0.049, 0.3198, 0.4205], ["P", "8c", 0.3537, 0.3537, 0.3537], ["P", "24e", 0.1117, 0.1374, 0.3757]], "relaxed_in": "r²SCAN", "starting_structure": "a calculated one from the Open Quantum Materials Database"}, "ground_state": {"method": "r²SCAN", "program": "our DFT code", "energy_above_hull_meV_per_atom": 8, "magnetic_order": "none"}, "notes_on_the_results": {"notes": ["Charges from +1 to −1 were calculated, in a supercell of 68 atoms whose images lie 11.3 Å apart. There, at one mean-value k-point, away from Γ, VASP relaxed 13 defect structures with PBEsol, and then, with r²SCAN, the best at each charge that the defect held. A relaxation stops, often at its first step in the second functional, once it is predicted to gain under 4 meV more in the first or 8 meV in the second, and that gain is counted. One that runs out of steps may have up to 50 meV left. The size correction (after Kumagai and Oba) uses a static permittivity of 10.9. Of two sites it is on the one that is lowest at a charge of +1, by 0.70 eV in PBEsol. Its other charges were started only there, and on another site its levels may differ.", "Aligned by the mean electrostatic potential, HSE06's valence-band top lies 0.32 eV below r²SCAN's, and its conduction-band bottom 0.13 eV above r²SCAN's, whose gap is 2.24 eV with the supercell's settings. Unless it is said below, a deep level stays put while those edges move, so its depth changes by that edge's shift.", "The level (+1/−1) takes more than one electron at once (negative U), and there the charge 0 lies 0.25 eV higher.", "At a charge of +1, it has 2 Si at 2.22 Å and 1 Mg at 2.52 Å, where P had 2 Si at 2.23 Å and 1 Mg at 2.51 Å. At a charge of −1, it has 1 Si at 2.13 Å and 1 Mg at 2.46 Å, where P had 2 Si at 2.23 Å and 1 Mg at 2.51 Å (of which 1 Si is now 3.22 Å away), and lies 1.0 Å off the site.", "These energies put the crystal 8 meV per atom above its competing phases of other formulas, which is within the functional's error, so it is taken as level with them, which narrows the chemical potentials' range or fixes them.", "At a charge of −1 the defect can capture a hole from the valence-band top, which frees 1.79 eV. The atoms then move, by 5.6 amu^½ Å in mass-weighted distance, and give 0.66 eV to phonons, so the emission peaks at 1.13 eV. Of that relaxation, 0.05 eV is the correction for the cell's size, mostly for the ions' polarisation beyond it. The motion and its forces are only those within the cell. By the forces that set off that motion, the phonons' mean energy is 26 meV, and so the Huang–Rhys factor is 26. That makes the band 0.31 eV wide at half its height in the cold, and 0.45 eV at 300 K. The two states' parabolas cross 0.48 eV up, which is the classical barrier to capture without light. Any error in HSE06's gap passes into these energies. This capture is at the level (0/−1), 1.79 eV above the valence-band top and 0.90 eV below the conduction-band bottom. That isn't among the levels above, since the state at a charge of 0 misses being stable by 0.25 eV where it comes nearest. In that state, with one unpaired electron and 61% of the atoms' spin on one Si and one S, it has 2 Si at 2.17 to 2.52 Å and 1 Mg at 2.50 Å, where P had 2 Si at 2.23 Å and 1 Mg at 2.51 Å, and lies 0.3 Å off the site. Stiff modes rule the phonons' mean energy, so the Huang–Rhys factor is a lower bound. In our tests in GaN, this method's emission peaks were 0.15 to 0.9 eV too low.", "With the Fermi level less than 0.31 eV above the valence-band top its energy is below zero, so it would form until it had pushed the Fermi level back.", "Only the nearest neighbours are listed, so longer bonds may be left out. HSE06 often makes so wide a gap too narrow, by a few tenths of an eV or, in the widest, by over 2 eV, so levels may lie further from one edge or both than is given, and one just inside the true gap may be missed. The edges' error also passes into the formation energies of charged states, and of those with a shallow or localised carrier."], "on_the_method": {"known_error": "Twenty donors' levels were 0.15 eV from measured ones on average, but the seven deeper than 0.1 eV were 0.4 off and the worst 1.4; formation energies were 0.5 eV off for Schottky and Frenkel pairs, nearly all in halides, and a like calculation of neutral oxygen vacancies was 0.8 eV off."}}, "run_times": {"this_property": ["Our DFT code, r²SCAN single point (68 atoms, 2×2×2 k-mesh): 41 s on 4 vCPUs (Intel Xeon).", "Our DFT code, HSE06 single point with band energies (68 atoms, 4 k-points, bands at 3 k-points): 6.2 min on 32 vCPUs (Intel Xeon).", "Our DFT code, r²SCAN single point with band energies (68 atoms, 3×3×3 k-mesh, bands at 4 k-points): 40 s on 16 vCPUs (Intel Xeon).", "Our DFT code, r²SCAN DFPT Γ-point phonons, permittivity and Born charges with their ground state (68 atoms, 3×3×3 k-mesh, further k-points of its own for the field's response): 6.9 min on 16 vCPUs (Intel Xeon).", "pydefect, finite-size charge corrections, 13 runs: 2 to 3 s each on 4 vCPUs (Intel Xeon), summing to 27 s.", "Its runs, timed or not, include those on the perfect crystal, and any on an element, but not those behind its hull of competing phases."]}}